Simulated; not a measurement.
{"formula": "AgBCl4", "space_group": "P-42c", "property": "band gap", "method": {"name": "HSE06, without phonons or spin–orbit coupling, but for the values that name the coupling", "program": "dft"}, "structure": {"cell": {"a": 5.616, "c": 9.768}, "sites": [["Ag", "2e", 0, 0, 0], ["B", "2b", 0.5, 0, 0.25], ["Cl", "8n", 0.205, 0.3173, 0.6434]], "relaxed_in": "r²SCAN+rVV10", "starting_structure": "a calculated one, made by putting other elements into a structure from the Materials Project or the Crystallography Open Database and relaxing it with the learned potential PET-OMat"}, "values": {"band_gap_eV": 5.3, "gap_type": "indirect", "valence_top_at": "M", "conduction_bottom_at": "Γ", "least_direct_gap_eV": 5.49, "least_direct_gap_at": "Γ", "band_gap_with_spin_orbit_eV": 5.27}, "ground_state": {"method": "r²SCAN+rVV10", "program": "dft", "energy_above_hull_meV_per_atom": 57, "band_gap_eV": 4.2, "magnetic_order": "none"}, "notes_on_the_results": {"notes": ["The gap with spin–orbit coupling is HSE06's, less the 0.03 eV that the coupling takes from the gap in r²SCAN on this structure."], "on_the_method": {"known_error": "In our tests on ten ionic halides to which it gave 4 to 6 eV, HSE06 was 1.1 to 2.6 eV narrower than the measured band gap."}}, "run_times": {"this_property": ["HSE06 single point with band energies (12 atoms, 18 k-points, bands at 5 k-points): 26 s on 16 vCPUs (Intel Xeon).", "r²SCAN single point, 2 runs (12 atoms): 14 s (36 k-points) and 20 s (128 k-points) on 4 vCPUs (Intel Xeon).", "r²SCAN single point with band energies, 2 runs (12 atoms, 36 k-points): 12 s (bands at 6 k-points) and 35 s (bands at 43 k-points) on 4 vCPUs (Intel Xeon).", "r²SCAN+SOC single point with band energies (12 atoms, 36 k-points, with a search for the band edges over many further k-points): 65 s on 16 vCPUs (Intel Xeon).", "Together these used 30 vCPU-minutes.", "Of these, the runs added for a study of the band edges with spin–orbit coupling (methods run: r²SCAN, r²SCAN+SOC) used 23 vCPU-minutes.", "A calculation may also rest on runs that weren't added for it."]}}